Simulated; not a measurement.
{"series": "surface segregation, as the dopant changes (its sublattice: cation sites; crystal: AlN; face: (000-1)-2×2 with metal adatoms; cover: none)", "what_changes": "the dopant", "about": "These values are gathered from the members' own records, and the series may have further members that aren't given here. A pair of members is compared in the methods that have both. The methods disagree on it if two put it in opposite orders, each by more than any stated margin, and it's otherwise too close to tell if one is within that margin. Signs are counted likewise. A percentage is null where the mean size is within the margin. Agreement between methods doesn't show that they're right.", "quantities": [{"quantity": "the segregation energy from a deep layer to the lowest site in the outermost layer of the atoms that it replaces, with any cover left in place, in eV", "methods_and_checks": ["Plane-wave PAW DFT on slabs in the DFT code, with no zero-point terms. The structures were relaxed with r²SCAN+rVV10, and any other method is a single point on those. This sort of step missed our check against measurements. Against 6 measured segregation enthalpies on Si(001) and Ge(001), r²SCAN+rVV10 was off by 0.29 eV on average (53% of their mean size), and too low in 4. On the same structures the error was 0.30 eV (53%) in HSE06-D3(BJ), 0.26 eV (47%) in rev-vdW-DF2, 0.28 eV (51%) in RPBE. Of 9 differences over 0.3 eV between those cases, r²SCAN+rVV10 had the right sign in 8, and was off by 0.39 eV (72%) on average. The references are all one laboratory's, from growth that may not have reached equilibrium, and no compound was checked. RPBE has no dispersion term, so can put a state that dispersion binds, as it does a large adsorbed molecule, far too high. The methods' agreement is therefore also counted without it. "], "members": [{"member": "B", "r²SCAN+rVV10": -1.63, "HSE06-D3(BJ)": -1.76, "rev-vdW-DF2": -1.32, "RPBE": -1.41, "ωB97M-V": -1.65}, {"member": "Ga", "r²SCAN+rVV10": -0.39, "HSE06-D3(BJ)": -0.37, "rev-vdW-DF2": -0.5, "RPBE": -0.54}, {"member": "In", "r²SCAN+rVV10": -1.48, "HSE06-D3(BJ)": -1.26, "rev-vdW-DF2": -1.7, "RPBE": -1.8}, {"member": "Sc", "r²SCAN+rVV10": -1.87, "HSE06-D3(BJ)": -1.72, "rev-vdW-DF2": -1.85, "RPBE": -1.99, "ωB97M-V": -1.84}, {"member": "Y", "r²SCAN+rVV10": -3.19, "HSE06-D3(BJ)": -3.01, "rev-vdW-DF2": -3.12, "RPBE": -3.33, "ωB97M-V": -3.2}], "agreement": {"margin": 0.03, "all methods but RPBE": {"on_each_member's_sign": {"agree": 5, "disagree": 0}, "on_each_pair's_order": {"agree": 8, "disagree": 2}}, "all methods": {"on_each_member's_sign": {"agree": 5, "disagree": 0}, "on_each_pair's_order": {"agree": 8, "disagree": 2}}, "HSE06-D3(BJ) against r²SCAN+rVV10": {"on_each_member's_sign": {"agree": 5, "disagree": 0}, "on_each_pair's_order": {"agree": 9, "disagree": 1}, "mean_difference": 0.088, "mean_absolute_difference_as_percent_of_the_mean_size": 8.2, "mean_absolute_difference_in_changes_between_members_as_percent_of_their_mean_size": 14.4}, "rev-vdW-DF2 against r²SCAN+rVV10": {"on_each_member's_sign": {"agree": 5, "disagree": 0}, "on_each_pair's_order": {"agree": 9, "disagree": 1}, "mean_difference": 0.014, "mean_absolute_difference_as_percent_of_the_mean_size": 8.5, "mean_absolute_difference_in_changes_between_members_as_percent_of_their_mean_size": 20.7}, "ωB97M-V against r²SCAN+rVV10": {"on_each_member's_sign": {"agree": 3, "disagree": 0}, "on_each_pair's_order": {"agree": 3, "disagree": 0}, "mean_difference": 0.0, "mean_absolute_difference_as_percent_of_the_mean_size": 0.9, "mean_absolute_difference_in_changes_between_members_as_percent_of_their_mean_size": 3.2}, "RPBE against r²SCAN+rVV10": {"on_each_member's_sign": {"agree": 5, "disagree": 0}, "on_each_pair's_order": {"agree": 9, "disagree": 1}, "mean_difference": -0.102, "mean_absolute_difference_as_percent_of_the_mean_size": 11.1, "mean_absolute_difference_in_changes_between_members_as_percent_of_their_mean_size": 18.5}}}, {"quantity": "the segregation energy from a deep layer to the lowest site in the second outermost layer of the atoms that it replaces, with any cover left in place, in eV", "methods_and_checks": ["Plane-wave PAW DFT on slabs in the DFT code, with no zero-point terms. The structures were relaxed with r²SCAN+rVV10, and any other method is a single point on those. This sort of step missed our check against measurements. Against 6 measured segregation enthalpies on Si(001) and Ge(001), r²SCAN+rVV10 was off by 0.29 eV on average (53% of their mean size), and too low in 4. On the same structures the error was 0.30 eV (53%) in HSE06-D3(BJ), 0.26 eV (47%) in rev-vdW-DF2, 0.28 eV (51%) in RPBE. Of 9 differences over 0.3 eV between those cases, r²SCAN+rVV10 had the right sign in 8, and was off by 0.39 eV (72%) on average. The references are all one laboratory's, from growth that may not have reached equilibrium, and no compound was checked. RPBE has no dispersion term, so can put a state that dispersion binds, as it does a large adsorbed molecule, far too high. The methods' agreement is therefore also counted without it. "], "members": [{"member": "B", "r²SCAN+rVV10": -0.94, "HSE06-D3(BJ)": -0.98, "rev-vdW-DF2": -0.84, "RPBE": -0.8, "ωB97M-V": -0.91}, {"member": "Ga", "r²SCAN+rVV10": -0.09, "HSE06-D3(BJ)": -0.15, "rev-vdW-DF2": -0.12, "RPBE": -0.14, "ωB97M-V": -0.11}, {"member": "In", "r²SCAN+rVV10": -1.28, "HSE06-D3(BJ)": -1.31, "rev-vdW-DF2": -1.2, "RPBE": -1.22, "ωB97M-V": -1.3}, {"member": "Sc", "r²SCAN+rVV10": -1.41, "HSE06-D3(BJ)": -1.4, "rev-vdW-DF2": -1.31, "RPBE": -1.34, "ωB97M-V": -1.5}, {"member": "Y", "r²SCAN+rVV10": -2.5, "HSE06-D3(BJ)": -2.47, "rev-vdW-DF2": -2.32, "RPBE": -2.34, "ωB97M-V": -2.62}], "agreement": {"margin": 0.03, "all methods but RPBE": {"on_each_member's_sign": {"agree": 5, "disagree": 0}, "on_each_pair's_order": {"agree": 10, "disagree": 0}}, "all methods": {"on_each_member's_sign": {"agree": 5, "disagree": 0}, "on_each_pair's_order": {"agree": 10, "disagree": 0}}, "HSE06-D3(BJ) against r²SCAN+rVV10": {"on_each_member's_sign": {"agree": 5, "disagree": 0}, "on_each_pair's_order": {"agree": 10, "disagree": 0}, "mean_difference": -0.018, "mean_absolute_difference_as_percent_of_the_mean_size": 2.7, "mean_absolute_difference_in_changes_between_members_as_percent_of_their_mean_size": 4.3}, "rev-vdW-DF2 against r²SCAN+rVV10": {"on_each_member's_sign": {"agree": 5, "disagree": 0}, "on_each_pair's_order": {"agree": 10, "disagree": 0}, "mean_difference": 0.086, "mean_absolute_difference_as_percent_of_the_mean_size": 7.9, "mean_absolute_difference_in_changes_between_members_as_percent_of_their_mean_size": 8.3}, "ωB97M-V against r²SCAN+rVV10": {"on_each_member's_sign": {"agree": 5, "disagree": 0}, "on_each_pair's_order": {"agree": 10, "disagree": 0}, "mean_difference": -0.044, "mean_absolute_difference_as_percent_of_the_mean_size": 4.5, "mean_absolute_difference_in_changes_between_members_as_percent_of_their_mean_size": 7.0}, "RPBE against r²SCAN+rVV10": {"on_each_member's_sign": {"agree": 5, "disagree": 0}, "on_each_pair's_order": {"agree": 10, "disagree": 0}, "mean_difference": 0.076, "mean_absolute_difference_as_percent_of_the_mean_size": 7.7, "mean_absolute_difference_in_changes_between_members_as_percent_of_their_mean_size": 9.5}}}]}